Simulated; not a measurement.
{"formula": "ReCoB", "space_group": "Pnma", "property": "Bader charges", "method": {"name": "r²SCAN, with Bader's analysis of the density", "program": "our DFT code", "known_error": "In our tests on over 100 crystals, our DFT code's and VASP's mean charges of an element differed by 0.01 e in the median, and by about 0.3 e at most, in perchlorates, where our DFT code's match a calculation with all the electrons."}, "notes": ["A Bader charge is not an oxidation state: in a salt it's usually smaller, and in an alloy it also counts how the atoms share the space.", "Our own script averages the atoms' charges, and gives any maximum of the density on a bond between two like atoms of a non-metal or metalloid to those atoms.", "Electrons between the atoms, as in an electride, count as an atom's unless the density has a maximum there.", "The values leave out spin–orbit coupling.", "The remaining notes are on the crystal's structure and ground state.", "r²SCAN puts the magnetic metals Cr, Fe and Co too low in energy beside many of their compounds, so one that has been made can seem unstable, most of all where that element is among its competing phases."], "values": {"mean_charges_e": {"Re": 0.52, "Co": -0.01, "B": -0.51}, "mean_basin_volumes_Å3": {"Re": 13.1, "Co": 8.9, "B": 7.3}}, "structure": {"cell": {"a": 5.599, "b": 3.243, "c": 6.465}, "sites": [["Re", "4c", 0.0287, 0.25, 0.1714], ["Co", "4c", 0.1453, 0.25, 0.5552], ["B", "4c", 0.2698, 0.25, 0.8751]], "relaxed_in": "r²SCAN", "starting_structure": "a measured one from the Crystallography Open Database"}, "ground_state": {"method": "r²SCAN", "program": "our DFT code", "energy_above_hull_meV_per_atom": 27, "magnetic_order": "none"}, "run_times": {"this_property": ["Our DFT code, r²SCAN single point with Bader charges (12 atoms, 756 k-points): 49 s on 4 vCPUs (AMD EPYC)."]}}